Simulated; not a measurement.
{"step": "MoO2I2* + Si(CH3)3* → MoO2I* + SiI(CH3)3*", "face": "Mo(110)", "about": "Part of a network of reactions for the thermal atomic layer deposition of Mo on itself. The slab was cut from the crystal at rev-vdW-DF2's lattice (a = 3.149 Å), and is 6.7 Å thick, with its lowest 50% of atoms held. In rev-vdW-DF2's tests of this slab with Cl, CO and an adatom, a finer k-mesh than the energies' moved an energy of adsorption by up to 0.03 eV (1.5%), a wider cell (where the site was the same) by 0.02 eV (0.8%), and more held layers by 0.02 eV (0.9%), where the percentages are of those energies' mean size. ", "method": "Plane-wave PAW DFT in our DFT code. rev-vdW-DF2 made the structures and vibrations, from starts that learned potentials proposed, and r²SCAN+rVV10, optB88-vdW and RPBE are single points on those structures. optB88-vdW is close kin to rev-vdW-DF2, so their agreement shows little, and RPBE has no dispersion, so it binds large fragments too weakly. A star marks what is adsorbed. Each fragment is alone in its cell on a clean face, where a film that grows is crowded and rough. Energies are electronic, with no zero-point energy unless they say so. The slab is Mo64, with its lowest 32 atoms held, in a cell of 1.12 nm² by 27.5 Å, with a dipole correction. Its k-mesh is 2×2 shifted for structures and 3×3 for energies, which are extrapolated from a Gaussian smearing of 0.2 eV. Each energy had a search for lower electronic states. rev-vdW-DF2's also tested for a magnet, and the other methods have spin only where it found one. Wavenumbers are with the slab held still, so by the reduced mass the stretch of a bond to one of its atoms is too low, by up to about half where that atom is much the lighter. Reactants and products are each at their lowest found, and apart, from runs that aren't among those timed here. For a metal complex that any cycle doses, a whole silane, H2, O2, O3 and N2O, that is only among the forms in which it lands from the gas. Atoms count as bonded within 1.22 times the sum of their covalent radii plus 0.1 Å, and hollows of different stacking aren't told apart.", "search": "The learned potential PET-MAD began 36 scans and 80 guesses with the bonds half made, and refined the lowest, which it also tried at 24 other places. Another learned potential climbed from 32 copies of the lowest tops. DFT tried 2 of the lowest paths, and a lower one may exist. Moves between sites and conformers are taken to be faster than the step. One calculator jumped between all these structures, which is the likely cause of any warning on its trajectory's energy.", "known_errors": ["Against 15 barriers of small molecules on Ru, Rh, Ir and NiAl, derived from measurements (three are those of functionals that match molecular beams, one of them RPBE), the mean absolute error was 0.41 eV (46% of the mean size) in rev-vdW-DF2, 0.50 (55%) in r²SCAN+rVV10, 0.35 (39%) in optB88-vdW and 0.16 (18%) in RPBE. On average rev-vdW-DF2 put the 7 from the gas 0.56 eV (77%) too low, the 5 splittings on the surface 0.29 eV (31%) too low and the 3 recombinations 0.28 eV (22%) too high. In rev-vdW-DF2, 29 differences between them of over 0.2 eV (0.87 on average) were 58% off, and 86% had the right sign. So rev-vdW-DF2 missed our pass mark (0.2 eV and 25%, with differences under 50% off and 85% right in sign). RPBE met it. Trends between faces are barely tested. No measured case had a halogen, a precursor or a large ligand, or was on Mo or a silicide.", "In all 26 whole reactions that were checked against tabulated enthalpies (of metal halides, carbonyls and RuO₄), all four methods put the way from the gaseous precursor to the film too far uphill, by a mean 1.6 to 1.9 eV a molecule (47% to 57% of the mean size). Their spread doesn't show this error, and how it's shared among the steps is unknown.", "A random 162 steps were searched again on PET-MAD alone, about three times as hard and from another seed. In rev-vdW-DF2 its top was over 0.1 eV lower (about 14% of a typical barrier) in 24, and that much higher in 11. Only 10 of the lower ones were converged saddles that lead to the products, and those were at most 0.5 eV lower.", "As a test of the program alone, VASP made r²SCAN+rVV10 single points on the same structures for 1099 steps of smaller fragments without spin. Its barriers differed from our DFT code's by a mean 0.004 eV (0.6% of their mean size), and by at most 0.03."], "outcome": "The top is a saddle that was converged on DFT's forces, with a negative curvature along its mode. DFT relaxations from its two sides gave the structures before and after it. Those could stop at 0.05 eV/Å, so either may be a shelf and no true minimum.", "top_above_the_reactants_eV": {"rev-vdW-DF2": 2.32, "r²SCAN+rVV10": 2.65, "optB88-vdW": 2.17, "RPBE": 2.01, "range": "0.64 eV, 28% of their mean size (0.48 eV without RPBE)"}, "reaction_energy_eV": {"rev-vdW-DF2": 1.47, "r²SCAN+rVV10": 1.73, "optB88-vdW": 1.3, "RPBE": 0.91, "range": "0.82 eV, 61% of their mean size (0.43 eV without RPBE)", "signs": "agree"}, "rates": {"about": "By transition-state theory, at kT/h over the highest in free energy of the top and the two sides, with no tunnelling, diffusion or count of equivalent paths. Where two fragments meet, a constant is per site, and is to be multiplied by both coverages. The adsorbate's atoms vibrate harmonically on a rigid slab, with imaginary modes and those under 50 cm⁻¹ raised to that, which understates the entropy of what is loosely bound.", "°C": [200, 300, 400], "forward": {"rev-vdW-DF2_zero_point_change_to_the_top_eV": 0.0, "rev-vdW-DF2_prefactor_over_the_top_at_300_°C_per_s": "1.4e+14", "log10_rate_constant_per_s": {"rev-vdW-DF2": [-10.6, -6.3, -3.2], "r²SCAN+rVV10": [-14.2, -9.2, -5.6], "optB88-vdW": [-9.0, -4.9, -2.0], "RPBE": [-7.4, -3.5, -0.9], "range": [6.8, 5.7, 4.7], "range_without_RPBE": [5.2, 4.3, 3.6]}}, "backward": {"rev-vdW-DF2_zero_point_change_to_the_top_eV": -0.03, "rev-vdW-DF2_prefactor_over_the_top_at_300_°C_per_s": "4.1e+12", "log10_rate_constant_per_s": {"rev-vdW-DF2": [3.8, 5.4, 6.5], "r²SCAN+rVV10": [3.1, 4.8, 6.0], "optB88-vdW": [3.7, 5.3, 6.4], "RPBE": [1.2, 3.2, 4.6], "range": [2.6, 2.2, 1.9], "range_without_RPBE": [0.7, 0.6, 0.5]}}}, "in_rev-vdW-DF2": {"apart": {"MoO2I2*": "Mo to 4 Mo; I to 4 Mo (×2); O to 3 Mo (×2)", "Si(CH3)3*": "C to 1 Mo (×2); H to 1 Mo (×2); Si to 3 Mo", "MoO2I*": "Mo to 4 Mo; I to 3 Mo; O to 3 Mo (×2)", "SiI(CH3)3*": "I to 2 Mo"}, "along_the_path": {"before": {"eV_against_the_top_on_the_structures_mesh": -2.32, "parting_Mo1–I3_Å": 2.87, "forming_I3–Si10_Å": 4.98, "bonded": "Mo to 4 Mo; I to 4 Mo (×2); O to 3 Mo (×2); Si to 3 Mo; C to 1 Mo; H to 1 Mo"}, "top": {"eV_against_the_top_on_the_structures_mesh": 0.0, "parting_Mo1–I3_Å": 3.39, "forming_I3–Si10_Å": 2.88, "bonded": "Mo to 4 Mo; I to 3 Mo (×2); O to 2 Mo; O to 3 Mo"}, "after": {"eV_against_the_top_on_the_structures_mesh": -0.3, "parting_Mo1–I3_Å": 3.88, "forming_I3–Si10_Å": 2.63, "bonded": "Mo to 4 Mo; I to 3 Mo; I to 2 Mo; O to 2 Mo; O to 3 Mo"}}, "at_the_top": {"bonds_to_the_slab_Å": {"Mo1–Mo(s)": [2.4, 2.62, 2.64, 3.13], "I2–Mo(s)": [2.93, 2.95, 2.99], "I3–Mo(s)": [2.81, 2.89, 3.15], "O4–Mo(s)": [2.06, 2.13], "O5–Mo(s)": [2.1, 2.13, 2.16]}, "own_bonds_Å": {"Mo1–I2": 2.93, "Mo1–I3": 3.39, "Mo1–O4": 1.99, "Mo1–O5": 2.22, "I3–Si10": 2.88, "C6–Si10": 1.88, "Si10–C11": 1.87, "Si10–C15": 1.88}, "bader_charge_e": -2.08, "bader_charges_e": {"Mo1": 0.72, "I2": -0.43, "I3": -0.4, "O4": -1.07, "O5": -1.1, "C6": -0.74, "Si10": 2.25, "C11": -0.74, "C15": -0.71}, "work_function_eV": {"clean": 4.84, "with_it": 3.66}, "d_band_centre_of_the_bonded_atoms_when_clean_eV": -0.21, "largest_move_of_a_slab_atom_Å": 0.17, "wavenumbers_cm-1": "101i 31 34 41 58 63 74 75 96 97 98 122 135 142 147 175 186 189 204 208 241 286 305 314 407 437 512 585 653 669 674 715 732 793 833 841 1198 1224 1234 1366 1381 1389 1394 1403 1412 2838 2910 2923 2925 2985 2986 2999 3020 3025", "structure_Å": "Mo1 0.00 0.00 1.86; I2 2.85 -0.25 2.49; I3 0.86 3.23 2.45; O4 -1.99 -0.05 1.69; O5 -0.06 -2.17 1.41; C6 3.93 6.22 3.25; H7 4.68 5.50 2.88; H8 4.34 6.71 4.15; H9 3.78 7.00 2.48; Si10 2.31 5.38 3.69; C11 0.94 6.63 4.01; H12 0.01 6.14 4.33; H13 0.73 7.21 3.10; H14 1.27 7.33 4.80; C15 2.63 4.30 5.20; H16 3.32 3.48 4.95; H17 1.71 3.86 5.61; H18 3.10 4.91 5.98; Mo(s) 0.52 1.36 -0.06; Mo(s) 1.44 -1.34 0.09; Mo(s) -2.30 1.28 0.16; Mo(s) -1.40 -1.30 0.06; Mo(s) 3.25 1.27 0.03; Mo(s) 4.13 -1.32 0.06; Mo(s) -0.46 3.92 0.07; Mo(s) 2.35 3.84 0.05; Mo(s) -0.37 -3.82 0.10"}}, "notes": ["SiI(CH3)3* is taken as it lands from the gas, with no full bond from its Si to the slab. A form with one may be much lower, and may be the one in which it lands on another face."], "notes_on_the_results": {"doubts": ["MoO2I* is 0.47 eV higher in rev-vdW-DF2 in the lowest pose found with no bond past the usual limit."]}, "run_times": ["a search for a fragment's poses with the learned potential PET-MAD (69 atoms): 658 s on 16 vCPUs (AMD EPYC).", "a search for a step's saddles with the learned potential PET-MAD (82 atoms): 2,512 s on 16 vCPUs (AMD EPYC).", "rev-vdW-DF2 search for a saddle and its ends in our DFT code, with the learned potential PET-MAD choosing the steps, 2 runs (82 atoms): 906 to 992 s each on 16 vCPUs (AMD EPYC, Intel Xeon).", "rev-vdW-DF2 relaxation of a slab in our DFT code (64 atoms): 29 s on 16 vCPUs (AMD EPYC).", "rev-vdW-DF2 single point on a slab in our DFT code, with a search for lower electronic states, 3 runs (64 to 82 atoms): 26 to 336 s each on 16 vCPUs (AMD EPYC).", "r²SCAN+rVV10 single point on a slab in our DFT code, with a search for lower electronic states, 2 runs (64 to 82 atoms): 130 to 398 s each on 16 vCPUs (AMD EPYC).", "optB88-vdW single point on a slab in our DFT code, with a search for lower electronic states, 2 runs (64 to 82 atoms): 62 to 80 s each on 16 vCPUs (AMD EPYC).", "RPBE single point on a slab in our DFT code, with a search for lower electronic states, 2 runs (64 to 82 atoms): 35 to 64 s each on 16 vCPUs (AMD EPYC).", "searches for saddles and their ends with a learned potential, and not DFT (82 atoms): 26 s on one shared H100.", "rev-vdW-DF2 force constants of an adsorbate by finite differences in our DFT code, 3 runs (82 atoms): 572 to 670 s each on 16 vCPUs (AMD EPYC)."]}